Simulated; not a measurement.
{"formula": "C8H4ClNO2", "space_group": "Pna2_1", "property": "spin–orbit splittings at the band edges", "method": {"name": "r²SCAN with spin–orbit coupling", "program": "dft", "known_error": "In our tests on 11 semiconductors with no atom heavier than tellurium, r²SCAN's split-off energies were typically 5% under the measured ones (in Carrier and Wei, arXiv:cond-mat/0403409), while its gaps are usually too narrow, and its spin splittings have had only one test against measurement (Sakano et al., arXiv:1205.3005)."}, "notes": ["The bands, and so the gap, were made self-consistent with spin–orbit coupling, with no atom moved.", "Coordinates of k are in the reciprocal axes of the conventional cell."], "caution": "The crystal's structure or ground state is in some doubt; see the notes after the results.", "structure": {"cell": {"a": 24.754, "b": 5.541, "c": 4.966}, "sites": [["C", "4a", 0.036, 0.1874, 0.0047], ["C", "4a", 0.0744, 0.9632, 1], ["C", "4a", 0.0957, 0.2308, 0.6609], ["C", "4a", 0.1113, 0.0104, 0.776], ["C", "4a", 0.1233, 0.3276, 0.444], ["C", "4a", 0.1542, 0.8784, 0.6737], ["C", "4a", 0.1667, 0.1957, 0.3416], ["C", "4a", 0.1811, -0.0262, 0.4523], ["H", "4a", 0.0329, 0.4881, 0.7441], ["H", "4a", 0.1116, 0.4978, 0.3537], ["H", "4a", 0.1663, 0.708, 0.7621], ["H", "4a", 0.1894, 0.2652, 0.1724], ["O", "4a", 0.0008, 0.2258, 0.1708], ["O", "4a", 0.0717, 0.7969, 0.1563], ["N", "4a", 0.0515, 0.3294, 0.7968], ["Cl", "4a", 0.233, 0.811, 0.3013]], "relaxed_in": "r²SCAN+rVV10", "starting_structure": "a measured one from the Crystallography Open Database"}, "values": {"r²SCAN_gap_without_the_coupling_eV": 1.84, "r²SCAN_gap_with_the_coupling_eV": 1.84, "valence_top_at": "near k = (0, 0.47, 0.39)", "conduction_bottom_at": "near k = (0.5, 0.49, 0.47)", "valence_spin_splitting_meV": 1, "conduction_spin_splitting_meV": 0}, "ground_state": {"method": "r²SCAN+rVV10", "program": "dft", "energy_above_hull_meV_per_atom": 297, "magnetic_order": "none"}, "notes_on_the_results": {"notes": ["Without the coupling, neither edge is a threefold level that lies clear of the other bands, so no split-off energy is given.", "Spins at the valence edge: the band's two branches lie 1.2 meV apart. The edge lies 0.144 Å⁻¹ from the zone-boundary point k = (0, 0.5, 0.5), where time reversal makes them meet, and 15 meV higher than the band there. That is more than the splitting, so the edge has been moved by something else, and no linear coefficient describes it.", "Spins at the conduction edge: the band's two branches lie within 1 meV of each other. The edge lies 0.039 Å⁻¹ from the zone-boundary point k = (0.5, 0.5, 0.5), where time reversal makes them meet, and 5.2 meV lower than the band there. That is more than the splitting, so the edge has been moved by something else, and no linear coefficient describes it.", "The remaining notes are on the crystal's structure and ground state.", "The crystal's relaxation moved far from the starting structure.", "Its volume ends 7% smaller than in the measured structure from which it began. The calculation leaves out thermal and zero-point expansion.", "In our tests on crystals of molecules, so narrow a gap in r²SCAN+rVV10 was typically 25 to 40% narrower than HSE06's, which may itself be too narrow."]}, "run_times": {"this_property": ["r²SCAN single point, 2 runs (64 atoms): 14 s (18 k-points) and 39 s (60 k-points) on 16 vCPUs (Intel Xeon).", "r²SCAN single point with band energies, 3 runs (64 atoms, 18 k-points): from 32 s (bands at 34 k-points) to 73 s (bands at 23 k-points) on 16 vCPUs (Intel Xeon), summing to 2.6 min.", "r²SCAN+SOC single point with band energies (64 atoms, 18 k-points, with a search for the band edges over many further k-points): 3.5 min on 16 vCPUs (Intel Xeon).", "Together these used 1.8 vCPU-hours."]}}